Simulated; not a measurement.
{"material": "Sb on AlGaN₂(000-1)", "family": "contacts to nitride semiconductors", "design": {"semiconductor": "AlGaN2", "face": "(000-1)", "contact": "Sb"}, "name": "Sb on AlGaN₂(000-1)", "semiconductor": "AlGaN2", "semiconductor_face": "(000-1)", "contact": "Sb", "contact_structure": "arsenic type", "contact_space_group": "R-3m", "spin": "none, so any magnetic order is left out", "terminating_element": null, "segregated_element": null, "method": "Periodic cells of alternating semiconductor and contact, each with two interfaces and its own orientation of the contact, which takes the strain. The learned potential PET-MAD chose each cell's endings and arrangement. Our DFT code then relaxed all but the semiconductor's middle in r²SCAN (PAW, 480 eV). A barrier joins r²SCAN's Fermi level to the bulk's HSE06 band edges through the electrostatic potential in that middle, with spin–orbit coupling in the valence edge. It is the named face's, and the interface energy is the mean of that face's and the opposite one's. The interface energy is against the bulk semiconductor and the strained contact, whose strain energy is the learned potential's, at the chemical potentials given, which are in the middle of any range that is left free, and against the pure element for any added atoms. That with no reservoir has each cell at the potentials that favour it least, of those that the two crystals allow with the difference between the two mixed elements held as given. A relaxation has settled once its forces are under 0.12 eV/Å and the next step promises under 0.03 eV, or once they are under 0.35 eV/Å and two steps have gained under 0.03 eV.", "check_against_measurements": {"summary": "This method failed its comparison with measurements on such contacts. Against published electron barriers of 13 contacts on GaN and AlN, it was 1.16 eV off (root mean square), though studies of n-type and p-type layers differ by more than that among themselves. Within one study, the difference between two contacts was 1.00 eV off, which is worse than the 0.42 eV of predicting none. AlGaN₂, BN, most compounds and interface energies are unchecked. That comparison came before the search was made to favour stoichiometric faces, and a rerun of most of its cases was still worse than predicting none. The calculated gaps of GaN and AlN are 3.15 and 5.61 eV, against a measured 3.43 (Liu et al., MRS Proceedings) and 6.02 (Physical Review B 82, 075208, 2010). So these values are this method's, and aren't known to be a real contact's.", "properties": {}}, "notes": ["across this face the ordered alloy is a stack of pure planes, and each face is tried with only three of its four endings, so which parent compound's layer the contact meets, and a surplus of up to a plane, needn't be a preference", "on this polar face the barrier is rough, as the potential's slope in the semiconductor's middle is followed in a straight line to the face", "every interface is clean and at 0 K; the search lets the outer 3 to 4 Å of each crystal mix, which for a reactive metal can take up most or all of the contact, as that may be only 11 Å thick", "the search is short and can miss the lowest arrangement, and the barriers have no image lowering or band bending", "the k-mesh is shifted to leave out the zone's centre, so states at a band's very edge aren't sampled; a negative barrier means that the Fermi level lies in the band, and its size is rough", "VASP supplied the band edges' small steps from the k-mesh to the true extrema, and the spin–orbit shift", "the two mixed elements' chemical potentials differ as the energies of formation of AlN and GaN do, or as nearly as the contact allows", "in choosing the cells, any more or less N than a stoichiometric face has was priced at whichever end of the semiconductor's range of chemical potentials favours it least", "AlGaN₂ is an ordered crystal, which stands for the alloy with equal parts", "the search could add or remove outer atoms, so the element that meets the contact needn't be the one that usually ends this face"], "electron_barrier_eV": 1.56, "hole_barrier_eV": 2.62, "hse06_band_gap_eV": 4.18, "interface_energy_J_per_m2": 1.97, "interface_energy_with_no_reservoir_J_per_m2": 1.97, "values_are": "means over the cells", "cells_without_a_result": 0, "barrier_standard_error_eV": 0.19, "barrier_standard_error_is": "from the 0.27 eV by which such a contact's cells usually scatter", "chemical_potentials_against_the_elements_eV": {"Al": -2.6, "Ga": -0.65, "N": -0.65, "Sb": 0.0}, "cells": [{"contact_face": "(0001)", "contact_strains_percent": [-4.1, -4.1], "area_angstrom2": 60.0, "formula": "Al35Ga28N63Sb30", "electron_barrier_eV": 1.64, "hole_barrier_eV": 2.55, "interface_energy_J_per_m2": 1.99, "rough_electron_barrier_at_the_opposite_face_eV": 0.95, "k_mesh": [4, 4, 1], "largest_force_eV_per_angstrom": 0.096, "relaxation_settled": true, "thickest_mixed_layer_angstrom": 0.0, "contact_atoms": 30, "contact_atoms_over_3.6_angstrom_from_the_semiconductors": 20, "structure_from_the_learned_potential": {"lattice_angstrom": [[6.291, 5.448, 0.0], [-7.864, 2.724, 0.0], [-1.742, 2.86, 38.611]], "species": ["Sb", "Sb", "Sb", "Sb", "Sb", "Sb", "Sb", "Sb", "Al", "Al", "Al", "N", "N", "N", "N", "N", "N", "N", "Al", "Al", "Al", "Al", "Ga", "N", "N", "Ga", "N", "Ga", "Ga", "Ga", "N", "N", "N", "N", "Ga", "Ga", "Al", "Al", "Al", "Al", "Al", "Al", "Al", "N", "N", "N", "N", "N", "N", "N", "Ga", "Ga", "Ga", "Ga", "Ga", "Ga", "Ga", "N", "N", "N", "N", "N", "N", "N", "Al", "Al", "Al", "Al", "Al", "Al", "Al", "N", "N", "N", "N", "N", "N", "N", "Ga", "Ga", "Ga", "Ga", "Ga", "Ga", "Ga", "N", "N", "N", "N", "N", "N", "N", "Al", "Al", "Al", "Al", "Al", "Al", "Al", "N", "N", "N", "N", "N", "N", "N", "Ga", "Ga", "Ga", "Ga", "Ga", "Ga", "Ga", "N", "N", "N", "N", "N", "N", "N", "Al", "Al", "Al", "Al", "Al", "Al", "Al", "N", "N", "N", "N", "N", "N", "N", "Sb", "Sb", "Sb", "Sb", "Sb", "Sb", "Sb", "Sb", "Sb", "Sb", "Sb", "Sb", "Sb", "Sb", "Sb", "Sb", "Sb", "Sb", "Sb", "Sb", "Sb", "Sb"], "cartesian_positions_angstrom": [[2.393, 5.949, -14.738], [6.231, 4.542, -14.728], [3.151, 1.811, -14.637], [-0.753, 3.122, -14.723], [4.06, 4.004, -12.897], [0.005, 5.449, -13.272], [-3.273, 2.644, -12.903], [0.794, 1.499, -12.901], [3.17, 5.402, -10.461], [0.002, 5.446, -10.459], [-4.675, 2.721, -10.455], [-1.572, 0.904, -9.939], [-0.027, 3.624, -9.971], [1.594, 6.332, -9.971], [-6.252, 3.604, -9.868], [-1.562, 6.382, -9.971], [3.105, 3.611, -9.869], [-3.14, 3.675, -9.869], [-1.62, 2.722, -10.452], [0.028, 0.041, -10.456], [1.553, 2.688, -10.455], [-3.163, 5.482, -10.455], [1.58, 6.352, -7.921], [-1.571, 2.721, -7.294], [0.0, -0.002, -7.294], [-3.144, 3.646, -7.884], [1.558, 2.719, -7.283], [-1.572, 6.362, -7.922], [3.132, 3.624, -7.884], [-6.277, 3.623, -7.882], [-3.141, 5.462, -7.284], [0.001, 5.446, -7.313], [3.145, 5.448, -7.293], [-4.707, 2.712, -7.284], [-0.005, 3.626, -7.92], [-1.572, 0.905, -7.902], [-4.713, 2.718, -5.363], [-3.141, 5.45, -5.363], [-1.57, 2.722, -5.368], [0.002, 5.446, -5.376], [0.002, -0.003, -5.368], [1.569, 2.723, -5.362], [3.146, 5.448, -5.367], [-6.29, 3.628, -4.829], [3.145, 3.63, -4.83], [-3.142, 3.631, -4.829], [-1.568, 6.354, -4.829], [-1.572, 0.904, -4.83], [-0.002, 3.633, -4.829], [1.571, 6.35, -4.829], [-6.291, 3.632, -2.846], [3.145, 3.632, -2.846], [-3.145, 3.632, -2.846], [-1.573, 6.356, -2.846], [-1.573, 0.908, -2.846], [0.0, 3.632, -2.846], [1.573, 6.356, -2.846], [-4.718, 2.724, -2.178], [-3.145, 5.448, -2.178], [-1.573, 2.724, -2.178], [0.0, 5.448, -2.178], [0.0, 0.0, -2.178], [1.573, 2.724, -2.178], [3.145, 5.448, -2.178], [-4.718, 2.724, -0.286], [-3.145, 5.448, -0.286], [-1.573, 2.724, -0.286], [0.0, 5.448, -0.286], [0.0, 0.0, -0.286], [1.573, 2.724, -0.286], [3.145, 5.448, -0.286], [-6.291, 3.632, 0.286], [3.145, 3.632, 0.286], [-3.145, 3.632, 0.286], [-1.573, 6.356, 0.286], [-1.573, 0.908, 0.286], [0.0, 3.632, 0.286], [1.573, 6.356, 0.286], [-6.291, 3.632, 2.252], [3.145, 3.632, 2.252], [-3.145, 3.632, 2.252], [-1.573, 6.356, 2.252], [-1.573, 0.908, 2.252], [0.0, 3.632, 2.252], [1.573, 6.356, 2.252], [-4.718, 2.724, 2.919], [-3.145, 5.448, 2.919], [-1.573, 2.724, 2.919], [0.0, 5.448, 2.919], [0.0, 0.0, 2.919], [1.573, 2.724, 2.919], [3.145, 5.448, 2.919], [-4.716, 2.723, 4.806], [-3.148, 5.45, 4.812], [-1.571, 2.725, 4.805], [0.001, 5.449, 4.805], [0.003, 0.001, 4.806], [1.576, 2.727, 4.811], [3.148, 5.446, 4.811], [-6.29, 3.63, 5.39], [3.144, 3.632, 5.398], [-3.145, 3.628, 5.391], [-1.569, 6.358, 5.39], [-1.568, 0.911, 5.391], [-0.003, 3.635, 5.393], [1.571, 6.356, 5.39], [-1.572, 6.357, 7.34], [1.575, 6.359, 7.339], [-6.294, 3.636, 7.34], [-0.001, 3.632, 7.344], [-1.572, 0.913, 7.343], [-3.142, 3.633, 7.342], [3.145, 3.636, 7.367], [-3.131, 5.442, 8.002], [3.146, 5.47, 8.01], [1.558, 2.717, 8.01], [-4.721, 2.726, 8.03], [0.002, 5.452, 8.033], [-1.572, 8.173, 8.035], [-1.571, 2.726, 8.037], [-3.204, 5.486, 9.889], [3.147, 5.384, 9.9], [1.633, 2.761, 9.9], [-4.711, 2.722, 9.903], [-0.007, 5.45, 9.908], [0.001, 0.014, 9.909], [-1.571, 2.728, 9.916], [3.148, 3.634, 10.404], [-3.145, 3.645, 10.476], [1.574, 6.351, 10.498], [-6.281, 3.637, 10.498], [-1.585, 6.363, 10.489], [-1.58, 0.911, 10.501], [0.006, 3.632, 10.498], [-3.213, 3.784, 12.624], [1.642, 6.199, 12.646], [-1.728, 6.371, 12.636], [-6.19, 3.777, 12.646], [0.179, 3.603, 12.649], [-1.678, 0.759, 12.656], [-0.16, 6.512, 15.992], [3.799, 5.111, 15.992], [-3.318, 3.769, 16.043], [0.603, 2.39, 16.006], [-1.759, 1.919, 17.622], [-5.678, 3.334, 17.636], [1.416, 4.676, 17.555], [-2.485, 6.029, 17.634], [-0.917, 4.226, 20.024], [-4.898, 5.606, 20.023], [-4.109, 1.471, 20.028], [-8.028, 2.854, 20.108], [3.746, 5.213, 21.748], [-0.23, 6.427, 21.748], [0.71, 2.374, 21.75], [-3.306, 3.768, 21.534]]}, "structure_relaxed_in_r2scan": {"lattice_angstrom": [[6.291, 5.448, 0.0], [-7.864, 2.724, 0.0], [-1.838, 2.863, 38.884]], "species": ["Sb", "Sb", "Sb", "Sb", "Sb", "Sb", "Sb", "Sb", "Al", "Al", "Al", "N", "N", "N", "N", "N", "N", "N", "Al", "Al", "Al", "Al", "Ga", "N", "N", "Ga", "N", "Ga", "Ga", "Ga", "N", "N", "N", "N", "Ga", "Ga", "Al", "Al", "Al", "Al", "Al", "Al", "Al", "N", "N", "N", "N", "N", "N", "N", "Ga", "Ga", "Ga", "Ga", "Ga", "Ga", "Ga", "N", "N", "N", "N", "N", "N", "N", "Al", "Al", "Al", "Al", "Al", "Al", "Al", "N", "N", "N", "N", "N", "N", "N", "Ga", "Ga", "Ga", "Ga", "Ga", "Ga", "Ga", "N", "N", "N", "N", "N", "N", "N", "Al", "Al", "Al", "Al", "Al", "Al", "Al", "N", "N", "N", "N", "N", "N", "N", "Ga", "Ga", "Ga", "Ga", "Ga", "Ga", "Ga", "N", "N", "N", "N", "N", "N", "N", "Al", "Al", "Al", "Al", "Al", "Al", "Al", "N", "N", "N", "N", "N", "N", "N", "Sb", "Sb", "Sb", "Sb", "Sb", "Sb", "Sb", "Sb", "Sb", "Sb", "Sb", "Sb", "Sb", "Sb", "Sb", "Sb", "Sb", "Sb", "Sb", "Sb", "Sb", "Sb"], "cartesian_positions_angstrom": [[2.383, 5.99, -14.747], [6.132, 4.534, -14.683], [3.131, 1.799, -14.684], [-0.753, 3.086, -14.751], [3.953, 3.994, -12.82], [-0.03, 5.446, -13.288], [-3.241, 2.696, -12.922], [0.78, 1.445, -12.891], [3.178, 5.403, -10.492], [0.003, 5.448, -10.5], [-4.69, 2.736, -10.516], [-1.574, 0.91, -9.904], [-0.017, 3.627, -9.956], [1.593, 6.342, -9.961], [-6.267, 3.608, -9.869], [-1.56, 6.375, -9.943], [3.109, 3.616, -9.834], [-3.139, 3.666, -9.872], [-1.612, 2.717, -10.52], [0.008, 0.035, -10.515], [1.574, 2.695, -10.512], [-3.169, 5.48, -10.488], [1.582, 6.355, -7.962], [-1.568, 2.727, -7.277], [-0.001, -0.003, -7.275], [-3.142, 3.644, -7.925], [1.556, 2.719, -7.264], [-1.569, 6.363, -7.955], [3.133, 3.626, -7.902], [-6.282, 3.625, -7.924], [-3.136, 5.459, -7.266], [0.005, 5.447, -7.299], [3.144, 5.455, -7.273], [-4.709, 2.714, -7.272], [-0.003, 3.627, -7.963], [-1.571, 0.91, -7.934], [-4.716, 2.72, -5.379], [-3.141, 5.451, -5.376], [-1.57, 2.726, -5.382], [0.002, 5.448, -5.393], [0.0, -0.002, -5.381], [1.567, 2.723, -5.375], [3.145, 5.452, -5.38], [-6.29, 3.63, -4.808], [3.145, 3.633, -4.809], [-3.144, 3.632, -4.808], [-1.568, 6.356, -4.808], [-1.571, 0.909, -4.808], [-0.002, 3.636, -4.807], [1.571, 6.354, -4.808], [-6.291, 3.632, -2.846], [3.145, 3.632, -2.846], [-3.145, 3.632, -2.846], [-1.573, 6.356, -2.846], [-1.573, 0.908, -2.846], [0.0, 3.632, -2.846], [1.573, 6.356, -2.846], [-4.718, 2.724, -2.178], [-3.145, 5.448, -2.178], [-1.573, 2.724, -2.178], [0.0, 5.448, -2.178], [0.0, 0.0, -2.178], [1.573, 2.724, -2.178], [3.145, 5.448, -2.178], [-4.718, 2.724, -0.286], [-3.145, 5.448, -0.286], [-1.573, 2.724, -0.286], [0.0, 5.448, -0.286], [0.0, 0.0, -0.286], [1.573, 2.724, -0.286], [3.145, 5.448, -0.286], [-6.291, 3.632, 0.286], [3.145, 3.632, 0.286], [-3.145, 3.632, 0.286], [-1.573, 6.356, 0.286], [-1.573, 0.908, 0.286], [0.0, 3.632, 0.286], [1.573, 6.356, 0.286], [-6.291, 3.632, 2.252], [3.145, 3.632, 2.252], [-3.145, 3.632, 2.252], [-1.573, 6.356, 2.252], [-1.573, 0.908, 2.252], [0.0, 3.632, 2.252], [1.573, 6.356, 2.252], [-4.718, 2.724, 2.919], [-3.145, 5.448, 2.919], [-1.573, 2.724, 2.919], [0.0, 5.448, 2.919], [0.0, 0.0, 2.919], [1.573, 2.724, 2.919], [3.145, 5.448, 2.919], [-4.718, 2.72, 4.812], [-3.149, 5.446, 4.822], [-1.573, 2.721, 4.812], [-0.001, 5.447, 4.811], [0.002, -0.002, 4.812], [1.575, 2.725, 4.821], [3.147, 5.442, 4.821], [-6.29, 3.626, 5.38], [3.145, 3.63, 5.39], [-3.146, 3.622, 5.383], [-1.569, 6.356, 5.38], [-1.567, 0.908, 5.383], [-0.006, 3.633, 5.383], [1.569, 6.354, 5.38], [-1.569, 6.35, 7.342], [1.573, 6.353, 7.342], [-6.294, 3.624, 7.341], [-0.008, 3.626, 7.347], [-1.569, 0.908, 7.348], [-3.142, 3.619, 7.349], [3.145, 3.629, 7.379], [-3.126, 5.431, 7.972], [3.146, 5.468, 7.984], [1.551, 2.707, 7.977], [-4.723, 2.716, 8.017], [0.003, 5.445, 8.02], [-1.571, 8.164, 8.019], [-1.572, 2.717, 8.031], [-3.202, 5.465, 9.876], [3.148, 5.38, 9.893], [1.627, 2.747, 9.879], [-4.711, 2.71, 9.909], [-0.005, 5.437, 9.911], [-0.002, 0.001, 9.911], [-1.577, 2.713, 9.932], [3.146, 3.622, 10.318], [-3.149, 3.638, 10.458], [1.575, 6.334, 10.49], [-6.281, 3.633, 10.476], [-1.589, 6.348, 10.468], [-1.58, 0.891, 10.487], [0.012, 3.619, 10.476], [-3.25, 3.812, 12.659], [1.69, 6.126, 12.664], [-1.777, 6.358, 12.63], [-6.168, 3.825, 12.639], [0.214, 3.578, 12.647], [-1.723, 0.673, 12.678], [-0.119, 6.561, 15.947], [3.893, 5.178, 15.913], [-3.235, 3.925, 15.974], [0.736, 2.425, 15.918], [-1.666, 2.035, 17.461], [-5.58, 3.361, 17.574], [1.506, 4.727, 17.463], [-2.4, 6.126, 17.688], [-0.983, 4.237, 20.07], [-5.08, 5.628, 20.212], [-4.133, 1.449, 20.142], [-8.126, 2.954, 20.183], [3.698, 5.159, 21.878], [-0.29, 6.498, 21.731], [0.536, 2.417, 22.001], [-3.372, 3.799, 21.591]]}}, {"contact_face": "(0001)", "contact_strains_percent": [-4.1, -4.1], "area_angstrom2": 60.0, "formula": "Al35Ga28N63Sb30", "electron_barrier_eV": 1.49, "hole_barrier_eV": 2.7, "interface_energy_J_per_m2": 1.95, "rough_electron_barrier_at_the_opposite_face_eV": 0.79, "k_mesh": [4, 4, 1], "largest_force_eV_per_angstrom": 0.347, "relaxation_settled": true, "thickest_mixed_layer_angstrom": 0.0, "contact_atoms": 30, "contact_atoms_over_3.6_angstrom_from_the_semiconductors": 19, "structure_from_the_learned_potential": {"lattice_angstrom": [[6.291, 5.448, 0.0], [-7.864, 2.724, 0.0], [-4.836, 0.037, 38.769]], "species": ["Sb", "Sb", "Sb", "Sb", "Sb", "Sb", "Sb", "Sb", "Al", "Al", "Al", "N", "N", "N", "N", "N", "N", "N", "Al", "Al", "Al", "Al", "Ga", "N", "N", "Ga", "Ga", "Ga", "Ga", "N", "N", "N", "N", "N", "Ga", "Ga", "Al", "Al", "Al", "Al", "Al", "Al", "Al", "N", "N", "N", "N", "N", "N", "N", "Ga", "Ga", "Ga", "Ga", "Ga", "Ga", "Ga", "N", "N", "N", "N", "N", "N", "N", "Al", "Al", "Al", "Al", "Al", "Al", "Al", "N", "N", "N", "N", "N", "N", "N", "Ga", "Ga", "Ga", "Ga", "Ga", "Ga", "Ga", "N", "N", "N", "N", "N", "N", "N", "Al", "Al", "Al", "Al", "Al", "Al", "Al", "N", "N", "N", "N", "N", "N", "N", "Ga", "Ga", "Ga", "Ga", "Ga", "Ga", "Ga", "N", "N", "N", "N", "N", "N", "N", "Al", "Al", "Al", "Al", "Al", "Al", "Al", "N", "N", "N", "N", "N", "N", "N", "Sb", "Sb", "Sb", "Sb", "Sb", "Sb", "Sb", "Sb", "Sb", "Sb", "Sb", "Sb", "Sb", "Sb", "Sb", "Sb", "Sb", "Sb", "Sb", "Sb", "Sb", "Sb"], "cartesian_positions_angstrom": [[-5.452, 4.021, -14.848], [-2.306, 6.864, -14.849], [1.523, 5.448, -14.857], [-1.552, 2.719, -14.54], [0.98, 3.107, -13.208], [3.792, 5.785, -13.21], [-0.003, 7.264, -12.727], [-3.152, 4.721, -13.206], [3.187, 5.461, -10.454], [1.543, 2.747, -10.453], [-3.147, 5.405, -10.453], [1.613, 6.327, -9.889], [-0.008, 3.685, -9.934], [3.148, 3.629, -10.002], [-6.284, 3.676, -9.883], [-1.61, 6.334, -9.887], [-1.516, 0.885, -9.932], [-3.188, 3.591, -9.935], [-0.004, 5.517, -10.505], [-4.776, 2.681, -10.503], [-1.502, 8.138, -10.506], [-1.571, 2.721, -10.032], [3.148, 3.63, -7.926], [0.005, 5.467, -7.274], [-4.736, 2.716, -7.275], [-1.574, 6.346, -7.902], [-3.198, 3.638, -7.879], [-1.552, 0.854, -7.879], [-6.296, 3.637, -7.901], [-1.571, 2.722, -7.381], [6.307, 5.433, -7.273], [1.583, 2.731, -7.291], [3.15, 5.434, -7.291], [-3.155, 5.448, -7.291], [0.036, 3.673, -7.879], [1.583, 6.356, -7.903], [-4.721, 2.72, -5.357], [-3.146, 5.449, -5.363], [-1.571, 2.724, -5.389], [0.001, 5.453, -5.357], [0.007, -0.003, -5.357], [1.578, 2.725, -5.362], [3.147, 5.443, -5.362], [-6.289, 3.635, -4.826], [3.147, 3.63, -4.827], [-3.14, 3.627, -4.845], [-1.575, 6.353, -4.826], [-1.572, 0.912, -4.846], [-0.004, 3.628, -4.846], [1.576, 6.352, -4.826], [-6.291, 3.632, -2.846], [3.145, 3.632, -2.846], [-3.145, 3.632, -2.846], [-1.573, 6.356, -2.846], [-1.573, 0.908, -2.846], [0.0, 3.632, -2.846], [1.573, 6.356, -2.846], [-4.718, 2.724, -2.178], [-3.145, 5.448, -2.178], [-1.573, 2.724, -2.178], [0.0, 5.448, -2.178], [0.0, 0.0, -2.178], [1.573, 2.724, -2.178], [3.145, 5.448, -2.178], [-4.718, 2.724, -0.286], [-3.145, 5.448, -0.286], [-1.573, 2.724, -0.286], [0.0, 5.448, -0.286], [0.0, 0.0, -0.286], [1.573, 2.724, -0.286], [3.145, 5.448, -0.286], [-6.291, 3.632, 0.286], [3.145, 3.632, 0.286], [-3.145, 3.632, 0.286], [-1.573, 6.356, 0.286], [-1.573, 0.908, 0.286], [0.0, 3.632, 0.286], [1.573, 6.356, 0.286], [-6.291, 3.632, 2.252], [3.145, 3.632, 2.252], [-3.145, 3.632, 2.252], [-1.573, 6.356, 2.252], [-1.573, 0.908, 2.252], [0.0, 3.632, 2.252], [1.573, 6.356, 2.252], [-4.718, 2.724, 2.919], [-3.145, 5.448, 2.919], [-1.573, 2.724, 2.919], [0.0, 5.448, 2.919], [0.0, 0.0, 2.919], [1.573, 2.724, 2.919], [3.145, 5.448, 2.919], [-4.717, 2.725, 4.806], [-3.145, 5.449, 4.806], [-1.569, 2.727, 4.812], [0.002, 5.446, 4.812], [0.001, -0.0, 4.806], [1.571, 2.725, 4.812], [3.148, 5.449, 4.806], [-6.291, 3.628, 5.392], [3.148, 3.633, 5.39], [-3.148, 3.634, 5.392], [-1.576, 6.357, 5.39], [-1.572, 0.906, 5.39], [0.0, 3.631, 5.398], [1.577, 6.358, 5.391], [-1.572, 6.359, 7.34], [-1.574, 0.911, 7.34], [3.146, 3.629, 7.34], [-6.288, 3.633, 7.344], [-3.147, 3.632, 7.343], [1.572, 6.361, 7.343], [0.0, 3.632, 7.367], [-0.001, 5.466, 8.003], [-1.589, 2.716, 8.008], [1.588, 2.716, 8.01], [3.147, 5.446, 8.027], [-0.002, 0.002, 8.033], [-3.144, 5.451, 8.035], [-4.718, 2.727, 8.038], [0.001, 5.381, 9.89], [-1.514, 2.761, 9.898], [1.515, 2.761, 9.901], [3.148, 5.458, 9.9], [-7.858, 2.721, 9.907], [-3.154, 5.446, 9.91], [-4.718, 2.724, 9.916], [-0.001, 3.634, 10.404], [1.564, 6.351, 10.475], [-1.567, 0.916, 10.492], [-1.57, 6.347, 10.494], [3.138, 3.641, 10.497], [-6.292, 3.639, 10.498], [-3.142, 3.627, 10.5], [1.482, 6.228, 12.623], [-1.466, 1.032, 12.641], [-1.497, 6.206, 12.639], [-6.352, 3.797, 12.649], [2.977, 3.643, 12.649], [-2.956, 3.616, 12.652], [-1.684, 3.664, 15.999], [2.266, 2.266, 16.024], [1.425, 6.404, 16.037], [5.438, 5.057, 16.008], [-6.407, 2.765, 17.713], [-2.481, 1.399, 17.585], [-3.23, 5.501, 17.585], [0.69, 4.097, 17.59], [-3.996, 3.26, 20.049], [-0.152, 1.851, 20.036], [-0.867, 5.886, 20.046], [3.04, 4.576, 20.082], [5.452, 4.983, 21.623], [1.483, 6.46, 21.624], [2.187, 2.288, 21.625], [-1.681, 3.67, 21.926]]}, "structure_relaxed_in_r2scan": {"lattice_angstrom": [[6.291, 5.448, 0.0], [-7.864, 2.724, 0.0], [-4.999, 0.13, 39.036]], "species": ["Sb", "Sb", "Sb", "Sb", "Sb", "Sb", "Sb", "Sb", "Al", "Al", "Al", "N", "N", "N", "N", "N", "N", "N", "Al", "Al", "Al", "Al", "Ga", "N", "N", "Ga", "Ga", "Ga", "Ga", "N", "N", "N", "N", "N", "Ga", "Ga", "Al", "Al", "Al", "Al", "Al", "Al", "Al", "N", "N", "N", "N", "N", "N", "N", "Ga", "Ga", "Ga", "Ga", "Ga", "Ga", "Ga", "N", "N", "N", "N", "N", "N", "N", "Al", "Al", "Al", "Al", "Al", "Al", "Al", "N", "N", "N", "N", "N", "N", "N", "Ga", "Ga", "Ga", "Ga", "Ga", "Ga", "Ga", "N", "N", "N", "N", "N", "N", "N", "Al", "Al", "Al", "Al", "Al", "Al", "Al", "N", "N", "N", "N", "N", "N", "N", "Ga", "Ga", "Ga", "Ga", "Ga", "Ga", "Ga", "N", "N", "N", "N", "N", "N", "N", "Al", "Al", "Al", "Al", "Al", "Al", "Al", "N", "N", "N", "N", "N", "N", "N", "Sb", "Sb", "Sb", "Sb", "Sb", "Sb", "Sb", "Sb", "Sb", "Sb", "Sb", "Sb", "Sb", "Sb", "Sb", "Sb", "Sb", "Sb", "Sb", "Sb", "Sb", "Sb"], "cartesian_positions_angstrom": [[-5.466, 3.989, -14.941], [-1.942, 6.749, -15.064], [1.748, 5.508, -14.732], [-1.686, 2.672, -13.275], [1.106, 3.132, -13.217], [4.135, 5.298, -13.056], [0.166, 7.161, -12.74], [-3.298, 5.053, -13.205], [3.186, 5.448, -10.442], [1.551, 2.751, -10.468], [-3.158, 5.427, -10.462], [1.612, 6.332, -9.862], [-0.019, 3.667, -9.929], [3.138, 3.625, -9.916], [-6.3, 3.657, -9.918], [-1.603, 6.344, -9.89], [-1.534, 0.912, -9.895], [-3.173, 3.606, -9.926], [0.004, 5.5, -10.518], [-4.752, 2.686, -10.512], [-1.555, 8.145, -10.554], [-1.581, 2.724, -10.501], [3.142, 3.628, -7.928], [-0.004, 5.452, -7.272], [-4.726, 2.724, -7.278], [-1.58, 6.356, -7.93], [-3.156, 3.62, -7.944], [-1.554, 0.91, -7.934], [-6.296, 3.638, -7.943], [-1.575, 2.728, -7.283], [6.298, 5.446, -7.272], [1.562, 2.732, -7.284], [3.163, 5.442, -7.271], [-3.153, 5.437, -7.28], [-0.01, 3.647, -7.948], [1.582, 6.347, -7.912], [-4.72, 2.725, -5.381], [-3.148, 5.444, -5.38], [-1.573, 2.725, -5.383], [-0.002, 5.448, -5.377], [0.002, -0.0, -5.378], [1.568, 2.726, -5.382], [3.151, 5.447, -5.376], [-6.29, 3.634, -4.81], [3.144, 3.63, -4.811], [-3.146, 3.63, -4.81], [-1.576, 6.355, -4.81], [-1.57, 0.91, -4.809], [-0.002, 3.632, -4.81], [1.574, 6.356, -4.812], [-6.291, 3.632, -2.846], [3.145, 3.632, -2.846], [-3.145, 3.632, -2.846], [-1.573, 6.356, -2.846], [-1.573, 0.908, -2.846], [0.0, 3.632, -2.846], [1.573, 6.356, -2.846], [-4.718, 2.724, -2.178], [-3.145, 5.448, -2.178], [-1.573, 2.724, -2.178], [0.0, 5.448, -2.178], [0.0, 0.0, -2.178], [1.573, 2.724, -2.178], [3.145, 5.448, -2.178], [-4.718, 2.724, -0.286], [-3.145, 5.448, -0.286], [-1.573, 2.724, -0.286], [0.0, 5.448, -0.286], [0.0, 0.0, -0.286], [1.573, 2.724, -0.286], [3.145, 5.448, -0.286], [-6.291, 3.632, 0.286], [3.145, 3.632, 0.286], [-3.145, 3.632, 0.286], [-1.573, 6.356, 0.286], [-1.573, 0.908, 0.286], [0.0, 3.632, 0.286], [1.573, 6.356, 0.286], [-6.291, 3.632, 2.252], [3.145, 3.632, 2.252], [-3.145, 3.632, 2.252], [-1.573, 6.356, 2.252], [-1.573, 0.908, 2.252], [0.0, 3.632, 2.252], [1.573, 6.356, 2.252], [-4.718, 2.724, 2.919], [-3.145, 5.448, 2.919], [-1.573, 2.724, 2.919], [0.0, 5.448, 2.919], [0.0, 0.0, 2.919], [1.573, 2.724, 2.919], [3.145, 5.448, 2.919], [-4.715, 2.723, 4.811], [-3.144, 5.448, 4.81], [-1.568, 2.725, 4.82], [0.003, 5.443, 4.82], [0.002, -0.003, 4.81], [1.572, 2.723, 4.82], [3.149, 5.448, 4.811], [-6.288, 3.624, 5.385], [3.151, 3.633, 5.383], [-3.148, 3.635, 5.386], [-1.575, 6.355, 5.383], [-1.568, 0.903, 5.382], [0.003, 3.63, 5.392], [1.58, 6.358, 5.385], [-1.569, 6.356, 7.343], [-1.569, 0.903, 7.342], [3.153, 3.626, 7.343], [-6.283, 3.624, 7.347], [-3.147, 3.63, 7.348], [1.581, 6.36, 7.348], [0.006, 3.628, 7.378], [0.005, 5.467, 7.978], [-1.588, 2.71, 7.984], [1.598, 2.708, 7.987], [3.154, 5.442, 8.019], [0.003, -0.003, 8.025], [-3.139, 5.448, 8.028], [-4.714, 2.723, 8.033], [0.005, 5.379, 9.879], [-1.514, 2.752, 9.886], [1.527, 2.751, 9.892], [3.156, 5.451, 9.907], [-7.848, 2.715, 9.914], [-3.146, 5.438, 9.918], [-4.712, 2.72, 9.93], [0.006, 3.627, 10.327], [1.567, 6.339, 10.458], [-1.554, 0.914, 10.483], [-1.558, 6.337, 10.487], [3.142, 3.635, 10.487], [-6.285, 3.64, 10.488], [-3.129, 3.619, 10.486], [1.458, 6.186, 12.628], [-1.422, 1.075, 12.646], [-1.463, 6.16, 12.645], [-6.369, 3.847, 12.663], [2.946, 3.656, 12.659], [-2.895, 3.594, 12.67], [-1.841, 3.696, 15.961], [2.042, 2.299, 15.978], [1.236, 6.484, 15.99], [5.228, 5.071, 15.926], [-6.626, 2.789, 17.664], [-2.656, 1.431, 17.534], [-3.431, 5.509, 17.522], [0.513, 4.174, 17.551], [-3.88, 3.316, 20.122], [-0.153, 2.043, 20.225], [-0.927, 5.886, 20.142], [3.113, 4.646, 20.355], [5.572, 5.11, 21.766], [1.45, 6.55, 21.722], [2.283, 2.298, 21.797], [-1.66, 3.722, 22.133]]}}], "run_times": ["structure search with the learned potential PET-MAD, 2 runs (156 atoms): 877 to 890 s each on 16 vCPUs (AMD EPYC).", "r²SCAN relaxation in our DFT code, 2 runs (156 atoms): 468 to 747 s each on 16 vCPUs (Intel Xeon).", "r²SCAN single point in our DFT code (156 atoms): 755 s on 16 vCPUs (Intel Xeon).", "r²SCAN single point in our DFT code (156 atoms): 244 s on 16 vCPUs (Intel Xeon)."]}